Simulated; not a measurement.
{"material": "amorphous Al₀.₉Si₀.₁O₁.₃₃N₀.₁₅ on 4H-SiC", "family": "amorphous insulators on GaN and silicon carbide", "design": {"channel": "4H-SiC", "host": "Al", "guest": "Si", "share": 0.1, "nitrogen": 0.1}, "what": "one periodic stack of amorphous Al₀.₉Si₀.₁O₁.₃₃N₀.₁₅ and 4H-SiC(0001), with two interfaces", "formula": "Al42C120H24N8O73Si125", "method": "Quenched from the melt with the learned potential PET-MAD, and partly relaxed in r²SCAN with the channel's inner planes held. The barriers use this stack's line-up, HSE06 edges for the channel, and dielectric-dependent PBE0 edges for the vibrating glass. The channel is two mirrored halves, whose backs are capped with hydrogen and face each other across a gap.", "check_against_measurements": {"summary": "Barriers for holes were compared with 18 photoemission values from three groups, mostly of simple oxides on GaN. A change of insulator within one group's values was 0.63 eV off, against 1.03 eV for predicting no change, but among the metal oxides alone it was hardly better than predicting no change. Barriers for electrons failed the same check (1.6 eV off, no better than no change), and oxynitrides, the interface's own dipole and the other properties are unchecked.", "properties": {"barrier for holes": {"bar": "missed, with an error in a change of 0.63 eV, where 0.5 was allowed and predicting no change gives 1.03", "least_change_taken_as_resolved": "0.65 eV"}}, "failed": {"barrier for electrons": "an error in a change of 1.63 eV, against a bar of 0.50 and 1.60 for predicting no change"}}, "caveats": ["The hybrid's gaps of these glasses can miss those of real films by about 2 eV either way. Silica's is 9.9 eV against a measured 8.9 (Afanas'ev and Stesmans, 2000), and MgO's barriers on GaN are 2.3 eV for holes and 0.1 for electrons, against a measured 1.2 and 2.8 (Supardan and colleagues, 2019)."], "caution": "Some of these results are doubtful; see the notes after them.", "against_photoemission": "This very pair wasn't compared. In the check's Al₂O₃ on 4H-SiC, the insulator's conduction edge over the channel's valence edge is 0.82 eV below one group's measured value, and the barrier for holes is 0.71 eV above one group's measured value. Nitrogen moves the valence edge, and this design may miss by another amount.", "quench_ps": 13.8, "barriers_ev": {"electrons": 0.503, "holes": 2.936}, "r2scan_gap_at_one_k_point_ev": 2.753, "largest_force_left_ev_angstrom": 0.055, "structure_from_learned_potential": {"lattice_angstrom": [[9.228, 5.328, 0.0], [-9.228, 5.328, 0.0], [0.0, 0.0, 44.497]], "sites_fractional": [["Si", 0.0004, 0.5016, 0.6157], ["Si", 0.1641, 0.8329, 0.6157], ["Si", 0.0045, 0.0049, 0.6168], ["Si", 0.1699, 0.3377, 0.6162], ["Si", 0.335, 0.6695, 0.6163], ["Si", 0.3343, 0.1723, 0.6158], ["Si", 0.5065, 0.5028, 0.6161], ["Si", 0.6662, 0.8351, 0.6157], ["Si", 0.5019, 0.9965, 0.6169], ["Si", 0.6687, 0.3337, 0.6155], ["Si", 0.8348, 0.6727, 0.6171], ["Si", 0.8369, 0.1719, 0.6176], ["C", 0.1674, 0.6671, 0.6018], ["C", 0.3349, 0.0024, 0.6037], ["C", 0.1695, 0.1722, 0.6013], ["C", 0.3377, 0.5031, 0.6027], ["C", 0.5002, 0.8333, 0.6009], ["C", 0.5031, 0.3351, 0.6017], ["C", 0.6688, 0.6698, 0.6019], ["C", 0.8339, 0.003, 0.6031], ["C", 0.6672, 0.1663, 0.6025], ["C", 0.8339, 0.503, 0.6026], ["C", 0.9998, 0.835, 0.6016], ["C", 0.0027, 0.3364, 0.6021], ["Si", 0.1667, 0.6664, 0.5594], ["Si", 0.3336, 0.0005, 0.56], ["Si", 0.167, 0.1676, 0.5593], ["Si", 0.3341, 0.5005, 0.5597], ["Si", 0.5, 0.8333, 0.5591], ["Si", 0.5004, 0.3335, 0.5592], ["Si", 0.6671, 0.6674, 0.5594], ["Si", 0.8333, 0.0007, 0.5601], ["Si", 0.6665, 0.1661, 0.5597], ["Si", 0.8335, 0.5009, 0.5596], ["Si", 0.9995, 0.8334, 0.5595], ["Si", 0.0005, 0.3336, 0.5595], ["C", 0.1667, 0.5, 0.5453], ["C", 0.3333, 0.8333, 0.5453], ["C", 0.1667, 1.0, 0.5453], ["C", 0.3333, 0.3333, 0.5453], ["C", 0.5, 0.6667, 0.5453], ["C", 0.5, 0.1667, 0.5453], ["C", 0.6667, 0.5, 0.5453], ["C", 0.8333, 0.8333, 0.5453], ["C", 0.6667, 1.0, 0.5453], ["C", 0.8333, 0.3333, 0.5453], ["C", 0.0, 0.6667, 0.5453], ["C", 0.0, 0.1667, 0.5453], ["Si", 0.1667, 0.5, 0.5027], ["Si", 0.3333, 0.8333, 0.5027], ["Si", 0.1667, 1.0, 0.5027], ["Si", 0.3333, 0.3333, 0.5027], ["Si", 0.5, 0.6667, 0.5027], ["Si", 0.5, 0.1667, 0.5027], ["Si", 0.6667, 0.5, 0.5027], ["Si", 0.8333, 0.8333, 0.5027], ["Si", 0.6667, 1.0, 0.5027], ["Si", 0.8333, 0.3333, 0.5027], ["Si", 0.0, 0.6667, 0.5027], ["Si", 0.0, 0.1667, 0.5027], ["C", 0.1667, 0.6667, 0.4885], ["C", 0.3333, 0.0, 0.4885], ["C", 0.1667, 0.1667, 0.4885], ["C", 0.3333, 0.5, 0.4885], ["C", 0.5, 0.8333, 0.4885], ["C", 0.5, 0.3333, 0.4885], ["C", 0.6667, 0.6667, 0.4885], ["C", 0.8333, 0.0, 0.4885], ["C", 0.6667, 0.1667, 0.4885], ["C", 0.8333, 0.5, 0.4885], ["C", 0.0, 0.8333, 0.4885], ["C", 0.0, 0.3333, 0.4885], ["Si", 0.1667, 0.6667, 0.4461], ["Si", 0.3333, 0.0, 0.4461], ["Si", 0.1667, 0.1667, 0.4461], ["Si", 0.3333, 0.5, 0.4461], ["Si", 0.5, 0.8333, 0.4461], ["Si", 0.5, 0.3333, 0.4461], ["Si", 0.6667, 0.6667, 0.4461], ["Si", 0.8333, 0.0, 0.4461], ["Si", 0.6667, 0.1667, 0.4461], ["Si", 0.8333, 0.5, 0.4461], ["Si", 0.0, 0.8333, 0.4461], ["Si", 0.0, 0.3333, 0.4461], ["C", 1.0, 0.5, 0.4321], ["C", 0.1667, 0.8333, 0.4321], ["C", 0.0, 0.0, 0.4321], ["C", 0.1667, 0.3333, 0.4321], ["C", 0.3333, 0.6667, 0.4321], ["C", 0.3333, 0.1667, 0.4321], ["C", 0.5, 0.5, 0.4321], ["C", 0.6667, 0.8333, 0.4321], ["C", 0.5, 1.0, 0.4321], ["C", 0.6667, 0.3333, 0.4321], ["C", 0.8333, 0.6667, 0.4321], ["C", 0.8333, 0.1667, 0.4321], ["Si", 1.0, 0.5, 0.3895], ["Si", 0.1667, 0.8333, 0.3895], ["Si", 0.0, 0.0, 0.3895], ["Si", 0.1667, 0.3333, 0.3895], ["Si", 0.3333, 0.6667, 0.3895], ["Si", 0.3333, 0.1667, 0.3895], ["Si", 0.5, 0.5, 0.3895], ["Si", 0.6667, 0.8333, 0.3895], ["Si", 0.5, 1.0, 0.3895], ["Si", 0.6667, 0.3333, 0.3895], ["Si", 0.8333, 0.6667, 0.3895], ["Si", 0.8333, 0.1667, 0.3895], ["C", 0.1667, 0.6667, 0.3754], ["C", 0.3333, 0.0, 0.3754], ["C", 0.1667, 0.1667, 0.3754], ["C", 0.3333, 0.5, 0.3754], ["C", 0.5, 0.8333, 0.3754], ["C", 0.5, 0.3333, 0.3754], ["C", 0.6667, 0.6667, 0.3754], ["C", 0.8333, 0.0, 0.3754], ["C", 0.6667, 0.1667, 0.3754], ["C", 0.8333, 0.5, 0.3754], ["C", 0.0, 0.8333, 0.3754], ["C", 0.0, 0.3333, 0.3754], ["H", 0.1667, 0.6667, 0.3513], ["H", 0.3333, 0.0, 0.3513], ["H", 0.1667, 0.1667, 0.3513], ["H", 0.3333, 0.5, 0.3513], ["H", 0.5, 0.8333, 0.3513], ["H", 0.5, 0.3333, 0.3513], ["H", 0.6667, 0.6667, 0.3513], ["H", 0.8333, 0.0, 0.3513], ["H", 0.6667, 0.1667, 0.3513], ["H", 0.8333, 0.5, 0.3513], ["H", 0.0, 0.8333, 0.3513], ["H", 0.0, 0.3333, 0.3513], ["Si", 0.996, 0.4975, 0.9983], ["Si", 0.1639, 0.8355, 0.9982], ["Si", 0.0014, 0.0054, 0.0005], ["Si", 0.1663, 0.3395, 0.9981], ["Si", 0.3385, 0.6713, 0.0004], ["Si", 0.3285, 0.1705, 0.9992], ["Si", 0.4974, 0.5025, 0.0002], ["Si", 0.6654, 0.8381, 0.999], ["Si", 0.4952, 1.0, 0.0002], ["Si", 0.6606, 0.3368, 0.002], ["Si", 0.832, 0.6719, 0.999], ["Si", 0.8289, 0.1693, 0.0002], ["C", 0.1654, 0.6674, 0.0118], ["C", 0.3291, 0.0031, 0.0131], ["C", 0.1653, 0.1721, 0.0137], ["C", 0.332, 0.5021, 0.0142], ["C", 0.5004, 0.8371, 0.0152], ["C", 0.4952, 0.3351, 0.0144], ["C", 0.6647, 0.6694, 0.0132], ["C", 0.8332, 0.0034, 0.0133], ["C", 0.6623, 0.1693, 0.0144], ["C", 0.8322, 0.5033, 0.0132], ["C", 0.9988, 0.8367, 0.0141], ["C", 0.9991, 0.3351, 0.0137], ["Si", 0.1662, 0.6666, 0.0556], ["Si", 0.3322, 0.0005, 0.056], ["Si", 0.1664, 0.1678, 0.0564], ["Si", 0.3329, 0.5002, 0.0565], ["Si", 0.5002, 0.8338, 0.0568], ["Si", 0.4989, 0.3333, 0.0569], ["Si", 0.6663, 0.6673, 0.0561], ["Si", 0.8333, 0.0005, 0.0562], ["Si", 0.6659, 0.167, 0.0567], ["Si", 0.8337, 0.5008, 0.0563], ["Si", 0.9999, 0.8339, 0.0564], ["Si", 0.0003, 0.3338, 0.0562], ["C", 0.1667, 0.5, 0.0706], ["C", 0.3333, 0.8333, 0.0706], ["C", 0.1667, 1.0, 0.0706], ["C", 0.3333, 0.3333, 0.0706], ["C", 0.5, 0.6667, 0.0706], ["C", 0.5, 0.1667, 0.0706], ["C", 0.6667, 0.5, 0.0706], ["C", 0.8333, 0.8333, 0.0706], ["C", 0.6667, 1.0, 0.0706], ["C", 0.8333, 0.3333, 0.0706], ["C", 0.0, 0.6667, 0.0706], ["C", 0.0, 0.1667, 0.0706], ["Si", 0.1667, 0.5, 0.1132], ["Si", 0.3333, 0.8333, 0.1132], ["Si", 0.1667, 1.0, 0.1132], ["Si", 0.3333, 0.3333, 0.1132], ["Si", 0.5, 0.6667, 0.1132], ["Si", 0.5, 0.1667, 0.1132], ["Si", 0.6667, 0.5, 0.1132], ["Si", 0.8333, 0.8333, 0.1132], ["Si", 0.6667, 1.0, 0.1132], ["Si", 0.8333, 0.3333, 0.1132], ["Si", 0.0, 0.6667, 0.1132], ["Si", 0.0, 0.1667, 0.1132], ["C", 0.1667, 0.6667, 0.1273], ["C", 0.3333, 0.0, 0.1273], ["C", 0.1667, 0.1667, 0.1273], ["C", 0.3333, 0.5, 0.1273], ["C", 0.5, 0.8333, 0.1273], ["C", 0.5, 0.3333, 0.1273], ["C", 0.6667, 0.6667, 0.1273], ["C", 0.8333, 0.0, 0.1273], ["C", 0.6667, 0.1667, 0.1273], ["C", 0.8333, 0.5, 0.1273], ["C", 0.0, 0.8333, 0.1273], ["C", 0.0, 0.3333, 0.1273], ["Si", 0.1667, 0.6667, 0.1698], ["Si", 0.3333, 0.0, 0.1698], ["Si", 0.1667, 0.1667, 0.1698], ["Si", 0.3333, 0.5, 0.1698], ["Si", 0.5, 0.8333, 0.1698], ["Si", 0.5, 0.3333, 0.1698], ["Si", 0.6667, 0.6667, 0.1698], ["Si", 0.8333, 0.0, 0.1698], ["Si", 0.6667, 0.1667, 0.1698], ["Si", 0.8333, 0.5, 0.1698], ["Si", 0.0, 0.8333, 0.1698], ["Si", 0.0, 0.3333, 0.1698], ["C", 1.0, 0.5, 0.1838], ["C", 0.1667, 0.8333, 0.1838], ["C", 0.0, 0.0, 0.1838], ["C", 0.1667, 0.3333, 0.1838], ["C", 0.3333, 0.6667, 0.1838], ["C", 0.3333, 0.1667, 0.1838], ["C", 0.5, 0.5, 0.1838], ["C", 0.6667, 0.8333, 0.1838], ["C", 0.5, 1.0, 0.1838], ["C", 0.6667, 0.3333, 0.1838], ["C", 0.8333, 0.6667, 0.1838], ["C", 0.8333, 0.1667, 0.1838], ["Si", 1.0, 0.5, 0.2263], ["Si", 0.1667, 0.8333, 0.2263], ["Si", 0.0, 0.0, 0.2263], ["Si", 0.1667, 0.3333, 0.2263], ["Si", 0.3333, 0.6667, 0.2263], ["Si", 0.3333, 0.1667, 0.2263], ["Si", 0.5, 0.5, 0.2263], ["Si", 0.6667, 0.8333, 0.2263], ["Si", 0.5, 1.0, 0.2263], ["Si", 0.6667, 0.3333, 0.2263], ["Si", 0.8333, 0.6667, 0.2263], ["Si", 0.8333, 0.1667, 0.2263], ["C", 0.1667, 0.6667, 0.2405], ["C", 0.3333, 0.0, 0.2405], ["C", 0.1667, 0.1667, 0.2405], ["C", 0.3333, 0.5, 0.2405], ["C", 0.5, 0.8333, 0.2405], ["C", 0.5, 0.3333, 0.2405], ["C", 0.6667, 0.6667, 0.2405], ["C", 0.8333, 0.0, 0.2405], ["C", 0.6667, 0.1667, 0.2405], ["C", 0.8333, 0.5, 0.2405], ["C", 0.0, 0.8333, 0.2405], ["C", 0.0, 0.3333, 0.2405], ["H", 0.1667, 0.6667, 0.2646], ["H", 0.3333, 0.0, 0.2646], ["H", 0.1667, 0.1667, 0.2646], ["H", 0.3333, 0.5, 0.2646], ["H", 0.5, 0.8333, 0.2646], ["H", 0.5, 0.3333, 0.2646], ["H", 0.6667, 0.6667, 0.2646], ["H", 0.8333, 0.0, 0.2646], ["H", 0.6667, 0.1667, 0.2646], ["H", 0.8333, 0.5, 0.2646], ["H", 0.0, 0.8333, 0.2646], ["H", 0.0, 0.3333, 0.2646], ["Al", 0.8655, 0.7242, 0.7963], ["Al", 0.8523, 0.3283, 0.8395], ["O", 0.1847, 0.5611, 0.7013], ["O", 0.0519, 0.7449, 0.701], ["O", 0.83, 0.7, 0.867], ["O", 0.1379, 0.0342, 0.7026], ["O", 0.8646, 0.3204, 0.9129], ["O", 0.6938, 0.8581, 0.7522], ["O", 0.2243, 0.1346, 0.9032], ["O", 0.5413, 0.123, 0.8643], ["Al", 0.4395, 0.186, 0.8452], ["Al", 0.9952, 0.8365, 0.9471], ["O", 0.543, 0.6124, 0.8674], ["Al", 0.2687, 0.7118, 0.8954], ["O", 0.2403, 0.9181, 0.747], ["O", 0.5396, 0.8794, 0.8559], ["Al", 0.484, 0.329, 0.942], ["O", 0.3678, 0.6757, 0.9638], ["O", 0.6696, 0.332, 0.6535], ["O", 0.2607, 0.3725, 0.8616], ["O", 0.9235, 0.7914, 0.7581], ["Al", 0.2838, 0.0735, 0.7248], ["O", 0.7581, 0.9089, 0.8932], ["N", 0.0111, 0.0325, 0.8545], ["O", 0.1159, 0.4082, 0.7551], ["O", 0.5064, 0.6604, 0.6964], ["O", 0.4353, 0.212, 0.8042], ["Al", 0.1288, 0.6619, 0.6752], ["O", 0.0358, 0.424, 0.8347], ["O", 0.447, 0.5444, 0.7501], ["O", 0.4376, 0.14, 0.7021], ["Al", 0.0599, 0.5057, 0.7319], ["O", 0.9055, 0.4538, 0.7087], ["O", 0.7072, 0.2229, 0.7052], ["O", 0.2705, 0.0242, 0.8526], ["N", 0.0182, 0.1993, 0.9104], ["O", 0.651, 0.3422, 0.9637], ["Al", 0.1197, 0.1864, 0.879], ["O", 0.1831, 0.3442, 0.6538], ["N", 0.6105, 0.4554, 0.7056], ["Si", 0.2873, 0.2018, 0.7864], ["Al", 0.1403, 0.1696, 0.9386], ["O", 0.1206, 0.744, 0.8812], ["O", 0.3452, 0.203, 0.653], ["O", 0.3478, 0.226, 0.7508], ["O", 0.8413, 0.8716, 0.8079], ["Al", 0.2146, 0.497, 0.8402], ["O", 0.4121, 0.4269, 0.9128], ["O", 0.0636, 0.6276, 0.7575], ["Al", 0.1948, 0.9517, 0.891], ["O", 0.5268, 0.4981, 0.6532], ["O", 0.3196, 0.8709, 0.8069], ["O", 0.5065, 0.9677, 0.6534], ["Al", 0.5799, 0.7867, 0.8826], ["O", 0.8261, 0.8067, 0.7013], ["Si", 0.9874, 0.0359, 0.817], ["Si", 0.5107, 0.0852, 0.9015], ["O", 0.4854, 0.4867, 0.9629], ["Al", 0.5132, 0.3213, 0.6741], ["Al", 0.186, 0.9177, 0.8195], ["Al", 0.0396, 0.2256, 0.7684], ["O", 0.0207, 0.0094, 0.9624], ["O", 0.5886, 0.9277, 0.805], ["Al", 0.4428, 0.4059, 0.7281], ["O", 0.1998, 0.5373, 0.9151], ["O", 0.6294, 0.0424, 0.9136], ["N", 0.1748, 0.3482, 0.9586], ["Al", 0.2989, 0.5259, 0.7721], ["Si", 0.4263, 0.4459, 0.8766], ["N", 0.3367, 0.6756, 0.6558], ["Al", 0.6921, 0.5405, 0.8471], ["Al", 0.1757, 0.1755, 0.6738], ["O", 0.2956, 0.6668, 0.8582], ["O", 0.3489, 0.9365, 0.9041], ["O", 0.975, 0.0896, 0.7414], ["Si", 0.5011, 0.8207, 0.6704], ["O", 0.8427, 0.1991, 0.6535], ["O", 0.8149, 0.1807, 0.9641], ["Al", 0.8221, 0.1304, 0.8996], ["Al", 0.8317, 0.331, 0.6747], ["O", 0.3255, 0.1907, 0.9617], ["O", 0.1467, 0.835, 0.9617], ["Al", 0.7267, 0.3894, 0.7235], ["Al", 0.5493, 0.0699, 0.7144], ["Al", 0.8686, 0.9038, 0.7354], ["O", 0.8225, 0.4721, 0.8525], ["O", 0.1466, 0.8119, 0.6521], ["Al", 0.998, 0.8605, 0.6781], ["O", 0.7099, 0.5771, 0.8095], ["N", 0.0272, 0.0164, 0.6537], ["Al", 0.8952, 0.8808, 0.8798], ["O", 0.5098, 0.3711, 0.8584], ["O", 0.5231, 0.2303, 0.9149], ["Al", 0.6421, 0.0551, 0.8391], ["O", 0.305, 0.3504, 0.6996], ["O", 0.6616, 0.8493, 0.9627], ["N", 0.1447, 0.0471, 0.7993], ["O", 0.3336, 0.5954, 0.8093], ["Al", 0.5283, 0.8685, 0.9441], ["O", 0.6884, 0.2164, 0.8155], ["O", 0.8026, 0.1642, 0.8604], ["O", 0.6909, 0.3631, 0.7608], ["Al", 0.3646, 0.8828, 0.7675], ["Al", 0.6728, 0.6437, 0.6816], ["Al", 0.3384, 0.5201, 0.9411], ["Al", 0.0466, 0.3744, 0.9296], ["Al", 0.7935, 0.3206, 0.9478], ["O", 0.0183, 0.7515, 0.8214], ["Al", 0.5955, 0.2164, 0.7824], ["O", 0.4851, 0.9829, 0.9641], ["O", 0.5198, 0.0573, 0.7567], ["O", 0.6418, 0.8189, 0.6531], ["Al", 0.7481, 0.9533, 0.7879], ["Al", 0.9692, 0.6549, 0.8573], ["O", 0.8425, 0.6902, 0.9624], ["Al", 0.2999, 0.5056, 0.6804], ["O", 0.5181, 0.8907, 0.7058], ["O", 0.8299, 0.6869, 0.6543], ["N", 0.9155, 0.1301, 0.7994], ["O", 0.3753, 0.7293, 0.757], ["Al", 0.4117, 0.7797, 0.8258], ["O", 0.9924, 0.501, 0.6534], ["O", 0.4537, 0.7495, 0.9116], ["O", 0.0125, 0.8793, 0.9088], ["Al", 0.5177, 0.7376, 0.734], ["O", 0.2372, 0.3232, 0.7881], ["O", 0.9703, 0.4669, 0.9613], ["Al", 0.0595, 0.7669, 0.7402]]}, "structure_after_r2scan": {"lattice_angstrom": [[9.228, 5.328, 0.0], [-9.228, 5.328, 0.0], [0.0, 0.0, 44.497]], "sites_fractional": [["Si", 0.0007, 0.4984, 0.6155], ["Si", 0.1624, 0.8295, 0.6159], ["Si", 0.0055, 0.0009, 0.6176], ["Si", 0.171, 0.3341, 0.6163], ["Si", 0.3352, 0.6684, 0.6159], ["Si", 0.3368, 0.1697, 0.6164], ["Si", 0.5029, 0.5032, 0.6165], ["Si", 0.6663, 0.8345, 0.6157], ["Si", 0.5013, 0.9977, 0.615], ["Si", 0.6694, 0.3315, 0.6151], ["Si", 0.832, 0.6672, 0.6167], ["Si", 0.8376, 0.1683, 0.6169], ["C", 0.1673, 0.6653, 0.6019], ["C", 0.3331, 0.9997, 0.6032], ["C", 0.1706, 0.1689, 0.6019], ["C", 0.3358, 0.5017, 0.6023], ["C", 0.5005, 0.8329, 0.6007], ["C", 0.5036, 0.3353, 0.6025], ["C", 0.6675, 0.6682, 0.602], ["C", 0.8354, 0.0005, 0.6032], ["C", 0.668, 0.1652, 0.6018], ["C", 0.8343, 0.5001, 0.6024], ["C", 0.9985, 0.8314, 0.6017], ["C", 0.0036, 0.3339, 0.602], ["Si", 0.1666, 0.666, 0.5593], ["Si", 0.3328, 1.0, 0.5598], ["Si", 0.1673, 0.167, 0.5596], ["Si", 0.3337, 0.5003, 0.5596], ["Si", 0.5, 0.833, 0.5589], ["Si", 0.5005, 0.3337, 0.5595], ["Si", 0.6669, 0.6672, 0.5595], ["Si", 0.8337, 0.0, 0.5601], ["Si", 0.6669, 0.166, 0.5593], ["Si", 0.8336, 0.5003, 0.5595], ["Si", 0.9992, 0.8328, 0.5596], ["Si", 0.0009, 0.3332, 0.5595], ["C", 0.1667, 0.5, 0.5453], ["C", 0.3333, 0.8333, 0.5453], ["C", 0.1667, 1.0, 0.5453], ["C", 0.3333, 0.3333, 0.5453], ["C", 0.5, 0.6667, 0.5453], ["C", 0.5, 0.1667, 0.5453], ["C", 0.6667, 0.5, 0.5453], ["C", 0.8333, 0.8333, 0.5453], ["C", 0.6667, 1.0, 0.5453], ["C", 0.8333, 0.3333, 0.5453], ["C", 0.0, 0.6667, 0.5453], ["C", 0.0, 0.1667, 0.5453], ["Si", 0.1667, 0.5, 0.5027], ["Si", 0.3333, 0.8333, 0.5027], ["Si", 0.1667, 1.0, 0.5027], ["Si", 0.3333, 0.3333, 0.5027], ["Si", 0.5, 0.6667, 0.5027], ["Si", 0.5, 0.1667, 0.5027], ["Si", 0.6667, 0.5, 0.5027], ["Si", 0.8333, 0.8333, 0.5027], ["Si", 0.6667, 1.0, 0.5027], ["Si", 0.8333, 0.3333, 0.5027], ["Si", 0.0, 0.6667, 0.5027], ["Si", 0.0, 0.1667, 0.5027], ["C", 0.1667, 0.6667, 0.4885], ["C", 0.3333, 0.0, 0.4885], ["C", 0.1667, 0.1667, 0.4885], ["C", 0.3333, 0.5, 0.4885], ["C", 0.5, 0.8333, 0.4885], ["C", 0.5, 0.3333, 0.4885], ["C", 0.6667, 0.6667, 0.4885], ["C", 0.8333, 0.0, 0.4885], ["C", 0.6667, 0.1667, 0.4885], ["C", 0.8333, 0.5, 0.4885], ["C", 0.0, 0.8333, 0.4885], ["C", 0.0, 0.3333, 0.4885], ["Si", 0.1667, 0.6667, 0.4461], ["Si", 0.3333, 0.0, 0.4461], ["Si", 0.1667, 0.1667, 0.4461], ["Si", 0.3333, 0.5, 0.4461], ["Si", 0.5, 0.8333, 0.4461], ["Si", 0.5, 0.3333, 0.4461], ["Si", 0.6667, 0.6667, 0.4461], ["Si", 0.8333, 0.0, 0.4461], ["Si", 0.6667, 0.1667, 0.4461], ["Si", 0.8333, 0.5, 0.4461], ["Si", 0.0, 0.8333, 0.4461], ["Si", 0.0, 0.3333, 0.4461], ["C", 1.0, 0.5, 0.4321], ["C", 0.1667, 0.8333, 0.4321], ["C", 0.0, 0.0, 0.4321], ["C", 0.1667, 0.3333, 0.4321], ["C", 0.3333, 0.6667, 0.4321], ["C", 0.3333, 0.1667, 0.4321], ["C", 0.5, 0.5, 0.4321], ["C", 0.6667, 0.8333, 0.4321], ["C", 0.5, 1.0, 0.4321], ["C", 0.6667, 0.3333, 0.4321], ["C", 0.8333, 0.6667, 0.4321], ["C", 0.8333, 0.1667, 0.4321], ["Si", 1.0, 0.5, 0.3895], ["Si", 0.1667, 0.8333, 0.3895], ["Si", 0.0, 0.0, 0.3895], ["Si", 0.1667, 0.3333, 0.3895], ["Si", 0.3333, 0.6667, 0.3895], ["Si", 0.3333, 0.1667, 0.3895], ["Si", 0.5, 0.5, 0.3895], ["Si", 0.6667, 0.8333, 0.3895], ["Si", 0.5, 1.0, 0.3895], ["Si", 0.6667, 0.3333, 0.3895], ["Si", 0.8333, 0.6667, 0.3895], ["Si", 0.8333, 0.1667, 0.3895], ["C", 0.1667, 0.6667, 0.3754], ["C", 0.3333, 0.0, 0.3754], ["C", 0.1667, 0.1667, 0.3754], ["C", 0.3333, 0.5, 0.3754], ["C", 0.5, 0.8333, 0.3754], ["C", 0.5, 0.3333, 0.3754], ["C", 0.6667, 0.6667, 0.3754], ["C", 0.8333, 0.0, 0.3754], ["C", 0.6667, 0.1667, 0.3754], ["C", 0.8333, 0.5, 0.3754], ["C", 0.0, 0.8333, 0.3754], ["C", 0.0, 0.3333, 0.3754], ["H", 0.1667, 0.6667, 0.3513], ["H", 0.3333, 0.0, 0.3513], ["H", 0.1667, 0.1667, 0.3513], ["H", 0.3333, 0.5, 0.3513], ["H", 0.5, 0.8333, 0.3513], ["H", 0.5, 0.3333, 0.3513], ["H", 0.6667, 0.6667, 0.3513], ["H", 0.8333, 0.0, 0.3513], ["H", 0.6667, 0.1667, 0.3513], ["H", 0.8333, 0.5, 0.3513], ["H", 0.0, 0.8333, 0.3513], ["H", 0.0, 0.3333, 0.3513], ["Si", 0.9957, 0.494, 0.9984], ["Si", 0.1642, 0.8315, 0.9986], ["Si", 0.0011, 0.0006, 0.0006], ["Si", 0.1656, 0.3343, 0.9983], ["Si", 0.3373, 0.6671, 0.0007], ["Si", 0.3289, 0.1664, 0.9995], ["Si", 0.4976, 0.499, 0.0002], ["Si", 0.6655, 0.8338, 0.9992], ["Si", 0.4952, 0.9956, 0.0], ["Si", 0.6614, 0.3335, 0.0018], ["Si", 0.8314, 0.6675, 0.9994], ["Si", 0.829, 0.1655, 0.0003], ["C", 0.1651, 0.6639, 0.012], ["C", 0.3299, 0.9997, 0.0131], ["C", 0.1652, 0.1679, 0.0137], ["C", 0.3317, 0.4984, 0.0142], ["C", 0.5, 0.8333, 0.0152], ["C", 0.4958, 0.332, 0.0143], ["C", 0.6646, 0.6658, 0.0133], ["C", 0.8334, 1.0, 0.0133], ["C", 0.6619, 0.1657, 0.0143], ["C", 0.832, 0.5, 0.0134], ["C", 0.9988, 0.833, 0.0143], ["C", 0.999, 0.3318, 0.0138], ["Si", 0.1661, 0.6659, 0.0557], ["Si", 0.3324, 0.9999, 0.0561], ["Si", 0.1663, 0.167, 0.0564], ["Si", 0.3328, 0.4995, 0.0565], ["Si", 0.5002, 0.8332, 0.0568], ["Si", 0.499, 0.3328, 0.0568], ["Si", 0.6661, 0.6666, 0.0562], ["Si", 0.8334, 0.9999, 0.0562], ["Si", 0.6656, 0.1663, 0.0566], ["Si", 0.8336, 0.5002, 0.0563], ["Si", 0.9998, 0.8333, 0.0565], ["Si", 0.0004, 0.3332, 0.0562], ["C", 0.1667, 0.5, 0.0706], ["C", 0.3333, 0.8333, 0.0706], ["C", 0.1667, 1.0, 0.0706], ["C", 0.3333, 0.3333, 0.0706], ["C", 0.5, 0.6667, 0.0706], ["C", 0.5, 0.1667, 0.0706], ["C", 0.6667, 0.5, 0.0706], ["C", 0.8333, 0.8333, 0.0706], ["C", 0.6667, 1.0, 0.0706], ["C", 0.8333, 0.3333, 0.0706], ["C", 0.0, 0.6667, 0.0706], ["C", 0.0, 0.1667, 0.0706], ["Si", 0.1667, 0.5, 0.1132], ["Si", 0.3333, 0.8333, 0.1132], ["Si", 0.1667, 1.0, 0.1132], ["Si", 0.3333, 0.3333, 0.1132], ["Si", 0.5, 0.6667, 0.1132], ["Si", 0.5, 0.1667, 0.1132], ["Si", 0.6667, 0.5, 0.1132], ["Si", 0.8333, 0.8333, 0.1132], ["Si", 0.6667, 1.0, 0.1132], ["Si", 0.8333, 0.3333, 0.1132], ["Si", 0.0, 0.6667, 0.1132], ["Si", 0.0, 0.1667, 0.1132], ["C", 0.1667, 0.6667, 0.1273], ["C", 0.3333, 0.0, 0.1273], ["C", 0.1667, 0.1667, 0.1273], ["C", 0.3333, 0.5, 0.1273], ["C", 0.5, 0.8333, 0.1273], ["C", 0.5, 0.3333, 0.1273], ["C", 0.6667, 0.6667, 0.1273], ["C", 0.8333, 0.0, 0.1273], ["C", 0.6667, 0.1667, 0.1273], ["C", 0.8333, 0.5, 0.1273], ["C", 0.0, 0.8333, 0.1273], ["C", 0.0, 0.3333, 0.1273], ["Si", 0.1667, 0.6667, 0.1698], ["Si", 0.3333, 0.0, 0.1698], ["Si", 0.1667, 0.1667, 0.1698], ["Si", 0.3333, 0.5, 0.1698], ["Si", 0.5, 0.8333, 0.1698], ["Si", 0.5, 0.3333, 0.1698], ["Si", 0.6667, 0.6667, 0.1698], ["Si", 0.8333, 0.0, 0.1698], ["Si", 0.6667, 0.1667, 0.1698], ["Si", 0.8333, 0.5, 0.1698], ["Si", 0.0, 0.8333, 0.1698], ["Si", 0.0, 0.3333, 0.1698], ["C", 1.0, 0.5, 0.1838], ["C", 0.1667, 0.8333, 0.1838], ["C", 0.0, 0.0, 0.1838], ["C", 0.1667, 0.3333, 0.1838], ["C", 0.3333, 0.6667, 0.1838], ["C", 0.3333, 0.1667, 0.1838], ["C", 0.5, 0.5, 0.1838], ["C", 0.6667, 0.8333, 0.1838], ["C", 0.5, 1.0, 0.1838], ["C", 0.6667, 0.3333, 0.1838], ["C", 0.8333, 0.6667, 0.1838], ["C", 0.8333, 0.1667, 0.1838], ["Si", 1.0, 0.5, 0.2263], ["Si", 0.1667, 0.8333, 0.2263], ["Si", 0.0, 0.0, 0.2263], ["Si", 0.1667, 0.3333, 0.2263], ["Si", 0.3333, 0.6667, 0.2263], ["Si", 0.3333, 0.1667, 0.2263], ["Si", 0.5, 0.5, 0.2263], ["Si", 0.6667, 0.8333, 0.2263], ["Si", 0.5, 1.0, 0.2263], ["Si", 0.6667, 0.3333, 0.2263], ["Si", 0.8333, 0.6667, 0.2263], ["Si", 0.8333, 0.1667, 0.2263], ["C", 0.1667, 0.6667, 0.2405], ["C", 0.3333, 0.0, 0.2405], ["C", 0.1667, 0.1667, 0.2405], ["C", 0.3333, 0.5, 0.2405], ["C", 0.5, 0.8333, 0.2405], ["C", 0.5, 0.3333, 0.2405], ["C", 0.6667, 0.6667, 0.2405], ["C", 0.8333, 0.0, 0.2405], ["C", 0.6667, 0.1667, 0.2405], ["C", 0.8333, 0.5, 0.2405], ["C", 0.0, 0.8333, 0.2405], ["C", 0.0, 0.3333, 0.2405], ["H", 0.1667, 0.6667, 0.2646], ["H", 0.3333, 0.0, 0.2646], ["H", 0.1667, 0.1667, 0.2646], ["H", 0.3333, 0.5, 0.2646], ["H", 0.5, 0.8333, 0.2646], ["H", 0.5, 0.3333, 0.2646], ["H", 0.6667, 0.6667, 0.2646], ["H", 0.8333, 0.0, 0.2646], ["H", 0.6667, 0.1667, 0.2646], ["H", 0.8333, 0.5, 0.2646], ["H", 0.0, 0.8333, 0.2646], ["H", 0.0, 0.3333, 0.2646], ["Al", 0.8701, 0.6989, 0.7966], ["Al", 0.8539, 0.3045, 0.8403], ["O", 0.1952, 0.5411, 0.7001], ["O", 0.0601, 0.7233, 0.7012], ["O", 0.8315, 0.6771, 0.8668], ["O", 0.1388, 0.0119, 0.703], ["O", 0.8664, 0.3066, 0.9131], ["O", 0.6965, 0.8273, 0.7533], ["O", 0.2243, 0.1147, 0.9038], ["O", 0.5434, 0.1034, 0.8652], ["Al", 0.4402, 0.1634, 0.8459], ["Al", 0.9949, 0.8273, 0.9477], ["O", 0.5429, 0.5923, 0.8682], ["Al", 0.2695, 0.693, 0.8954], ["O", 0.2421, 0.8916, 0.7482], ["O", 0.539, 0.8578, 0.8571], ["Al", 0.4852, 0.3185, 0.9419], ["O", 0.3655, 0.6684, 0.964], ["O", 0.6746, 0.3218, 0.6529], ["O", 0.2625, 0.3516, 0.8622], ["O", 0.9275, 0.7627, 0.7583], ["Al", 0.2782, 0.0451, 0.7263], ["O", 0.7594, 0.8865, 0.8938], ["N", 0.0134, 0.0099, 0.855], ["O", 0.122, 0.3813, 0.7549], ["O", 0.5112, 0.6227, 0.7011], ["O", 0.4389, 0.1869, 0.8047], ["Al", 0.1447, 0.6507, 0.6745], ["O", 0.0371, 0.3993, 0.8355], ["O", 0.4518, 0.5116, 0.7537], ["O", 0.4302, 0.1016, 0.7036], ["Al", 0.0737, 0.4833, 0.7307], ["O", 0.9107, 0.4253, 0.7095], ["O", 0.6955, 0.206, 0.7025], ["O", 0.2723, 0.0012, 0.8531], ["N", 0.0203, 0.1836, 0.9107], ["O", 0.6533, 0.338, 0.9634], ["Al", 0.1192, 0.1646, 0.8796], ["O", 0.1921, 0.3374, 0.6535], ["N", 0.6081, 0.4218, 0.7047], ["Si", 0.2903, 0.1766, 0.7869], ["Al", 0.146, 0.1603, 0.9393], ["O", 0.1226, 0.7244, 0.8816], ["O", 0.3549, 0.1902, 0.6543], ["O", 0.348, 0.1999, 0.7513], ["O", 0.8468, 0.8462, 0.8082], ["Al", 0.216, 0.4749, 0.841], ["O", 0.4144, 0.4066, 0.913], ["O", 0.0721, 0.6003, 0.7572], ["Al", 0.1954, 0.9321, 0.8918], ["O", 0.5063, 0.5127, 0.6536], ["O", 0.3242, 0.8462, 0.8073], ["O", 0.5023, 0.9781, 0.652], ["Al", 0.581, 0.7661, 0.8838], ["O", 0.8287, 0.7783, 0.7017], ["Si", 0.9921, 0.0116, 0.8174], ["Si", 0.5125, 0.0682, 0.9024], ["O", 0.4845, 0.4804, 0.9628], ["Al", 0.5192, 0.2581, 0.678], ["Al", 0.1908, 0.8929, 0.82], ["Al", 0.0396, 0.1988, 0.7684], ["O", 0.0216, 0.0011, 0.9625], ["O", 0.5944, 0.9017, 0.8063], ["Al", 0.4433, 0.3865, 0.7268], ["O", 0.2002, 0.521, 0.9152], ["O", 0.6306, 0.0238, 0.9141], ["N", 0.1745, 0.3386, 0.9588], ["Al", 0.2996, 0.4918, 0.7739], ["Si", 0.4284, 0.4254, 0.8769], ["N", 0.3404, 0.6793, 0.656], ["Al", 0.6954, 0.516, 0.847], ["Al", 0.1809, 0.1638, 0.6748], ["O", 0.2967, 0.6449, 0.8586], ["O", 0.3509, 0.9186, 0.9049], ["O", 0.9711, 0.0601, 0.7421], ["Si", 0.4999, 0.835, 0.6674], ["O", 0.8456, 0.1893, 0.653], ["O", 0.8163, 0.1756, 0.9642], ["Al", 0.8241, 0.1141, 0.9008], ["Al", 0.8395, 0.3231, 0.6737], ["O", 0.3257, 0.1843, 0.9618], ["O", 0.1473, 0.8284, 0.9621], ["Al", 0.7334, 0.3703, 0.724], ["Al", 0.5538, 0.0476, 0.7165], ["Al", 0.8702, 0.8743, 0.7356], ["O", 0.8249, 0.4488, 0.8531], ["O", 0.1419, 0.8012, 0.6523], ["Al", 0.005, 0.8433, 0.6777], ["O", 0.7138, 0.5516, 0.8094], ["N", 0.0323, 0.0053, 0.6546], ["Al", 0.8949, 0.8574, 0.88], ["O", 0.511, 0.3502, 0.8583], ["O", 0.524, 0.2133, 0.9156], ["Al", 0.6444, 0.0311, 0.84], ["O", 0.3002, 0.3268, 0.7005], ["O", 0.6609, 0.8409, 0.963], ["N", 0.1484, 0.0213, 0.7997], ["O", 0.336, 0.5704, 0.8103], ["Al", 0.5236, 0.8538, 0.9447], ["O", 0.6917, 0.1915, 0.8162], ["O", 0.804, 0.1416, 0.8614], ["O", 0.6969, 0.3347, 0.7609], ["Al", 0.3671, 0.8543, 0.7678], ["Al", 0.6678, 0.6147, 0.6822], ["Al", 0.3392, 0.5115, 0.9417], ["Al", 0.0473, 0.3581, 0.9297], ["Al", 0.7972, 0.3161, 0.9478], ["O", 0.0227, 0.727, 0.8217], ["Al", 0.5992, 0.1915, 0.7832], ["O", 0.4842, 0.9735, 0.964], ["O", 0.5252, 0.0314, 0.7577], ["O", 0.639, 0.8274, 0.653], ["Al", 0.7525, 0.9272, 0.7886], ["Al", 0.9715, 0.6322, 0.8577], ["O", 0.8415, 0.6828, 0.9628], ["Al", 0.3284, 0.4981, 0.6787], ["O", 0.5191, 0.8768, 0.7036], ["O", 0.822, 0.6691, 0.6538], ["N", 0.9189, 0.104, 0.7998], ["O", 0.3815, 0.7032, 0.7575], ["Al", 0.4157, 0.7557, 0.8265], ["O", 0.9961, 0.4939, 0.6534], ["O", 0.454, 0.7298, 0.9125], ["O", 0.0129, 0.859, 0.9089], ["Al", 0.5218, 0.6981, 0.7371], ["O", 0.2385, 0.2965, 0.7896], ["O", 0.9703, 0.4621, 0.9615], ["Al", 0.0635, 0.7378, 0.7403]]}, "definitions": "The barrier for holes is the channel's valence edge less the insulator's, and that for electrons is the insulator's conduction edge less the channel's. By our own rule, the glass's valence edge passes over one filled level for every 20 anions, which in oxides usually puts it 0.2 to 0.7 eV under the highest, and with nitrogen can put it further. Its conduction edge passes over up to as many empty levels that are spread over fewer than ten atoms.", "notes_on_the_results": {"known_limit": "Against 12 measured cases on GaN and SiC, ten of this method's conduction edges were within about 0.8 eV, as often high as low. MgO's was about 3 eV too low, and that of an oxide of Al and Ti 1.5 eV too high. So a change in the barrier for electrons between insulators was no better than predicting none. "}, "run_times": ["r²SCAN and HSE06 on the channel's crystal (8 atoms): 8 s on 16 vCPUs (Intel Xeon).", "melt, quench and vibrations of the glass with PET-MAD, 6 runs (124 atoms): 2,139 to 3,249 s each on 4 vCPUs (AMD EPYC).", "r²SCAN relaxation of the glass in the DFT code, 6 runs (124 atoms): 115 to 525 s each on 16 vCPUs (AMD EPYC, Intel Xeon).", "levels of the glass in the DFT code, once with HSE06 and twice with dielectric-dependent PBE0, 6 runs (124 atoms): 134 to 297 s each on 16 vCPUs (AMD EPYC).", "melt and quench of the insulator on the channel with PET-MAD, 10 runs (296 atoms): 666 to 1,850 s each on 16 vCPUs (AMD EPYC, Intel Xeon).", "r²SCAN relaxation of the stack in the DFT code, 10 runs (392 atoms): 153 to 398 s each on 16 vCPUs (AMD EPYC, Intel Xeon)."]}